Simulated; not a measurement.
{"material": "amorphous Hf₄₁Al₃₉Si₂₀ oxynitride with 45% N", "family": "amorphous high-κ oxides", "design": {"base": "Hf", "second": "Si", "second_percent": 20, "third": "Al", "third_percent": 39, "fourth": null, "fourth_percent": 0, "nitrogen": 45}, "nominal_atomic_percent": {"Al": 15.77, "Hf": 16.58, "N": 26.81, "O": 32.76, "Si": 8.09}, "method": "The learned potential PET-MAD-S 1.6 cooled 6 melts of about 99 atoms (starting temperature 4100 to 4500 K) at 89 to 99 K/ps, with its pressure corrected to DFT's, to 45% of their starting temperature, and then to 300 K in a few ps. r²SCAN+rVV10 then relaxed each glass's atoms and volume at 0 K. Springs kept the hot anions from pairing. So fast a quench leaves more disorder than a real glass has, and the composition may really crystallise or unmix. VASP then calculated the cells in r²SCAN+rVV10 at one k-point, without spin. A cell counts as relaxed if no force is over 0.15 eV/Å. A learned potential proposes how the ions follow a strain or a field, and directions in which it slides are pinned. That can leave one cell's modulus a fifth too high. The moduli are Voigt's averages, an upper bound. Neighbours are counted within 1.32 times the cation's usual distance to its three nearest anions, and their means are over the cations. The mean bond length averages each kind of bond's median. The formation energy is from the elements' crystals and molecules, whose runs had their own cutoff and k-meshes, with no correction. The electrons' responses are plain r²SCAN's. The spectrum is of independent electrons on a finer mesh, with the empty bands raised by HSE06's shift. Tauc's line is fitted where α is 30,000 to 200,000 per cm, and no gap is given where it ends well below the cells' lowest transitions. The index is at 633 nm, from ε∞ in a finite field, with that spectrum's dispersion.", "check_against_measurements": {"summary": "Against measurements on dense films and bulk glasses of oxides and oxynitrides, this method's mean error, and its root-mean-square error in a change, were: density 1% low and 5% (45 cases); Young's modulus 18% low and 21% (29 cases); index 1% high and 3% (34 cases); dielectric constant κ 3% low and 37% (76 cases); Tauc gap 13% low and 23% (31 cases, and 1 with no value). Over amorphous materials of all sorts, they were 1% high and 2% for 50 bond lengths, and 1% high and 13% for 53 coordination numbers. No formation energy or thermal conductivity was compared.", "properties": {"density": {"bar": "met", "least_change_taken_as_resolved": "12%"}, "Young's modulus": {"bar": "missed, with an error in a change of 21% (23% among films), against a bar of 11% and 64% for predicting no change", "least_change_taken_as_resolved": "26%"}, "refractive index": {"bar": "missed, with an error in a change of 4.1% among films, against a bar of 3.5% and 19% for predicting no change", "least_change_taken_as_resolved": "7%"}, "dielectric constant κ": {"bar": "missed, with an error in a change of 37% (45% among films), against a bar of 15% and 90% for predicting no change", "least_change_taken_as_resolved": "57%"}, "Tauc gap": {"bar": "missed, with an error in a change of 23%, against a bar of 9% and 39% for predicting no change", "least_change_taken_as_resolved": "26%"}, "mean bond length": {"bar": "missed, with an error in a change of 2.7% among films, against a bar of 2% and 22% for predicting no change", "least_change_taken_as_resolved": "4%"}, "mean coordination number": {"bar": "missed, with an error in a change of 13% (15% among films), against a bar of 10% and 69% for predicting no change", "least_change_taken_as_resolved": "17%"}}}, "density_g_per_cm3": {"mean": 6.404, "standard_error": 0.057, "cells": 6}, "youngs_modulus_gpa": {"mean": 171.58, "standard_error": 3.68, "cells": 6}, "refractive_index": {"mean": 2.117, "standard_error": 0.01, "cells": 4}, "static_dielectric_constant": {"mean": 15.416, "standard_error": 0.772, "cells": 4}, "tauc_gap_ev": {"mean": 3.932, "standard_error": 0.055, "cells": 4}, "mean_coordination": {"mean": 5.008, "standard_error": 0.056, "cells": 6}, "mean_bond_length_angstrom": {"mean": 1.969, "standard_error": 0.003, "cells": 6}, "formation_energy_ev_per_atom": {"mean": -2.456, "standard_error": 0.01, "cells": 6}, "reuss_lower_bound_on_youngs_modulus_gpa": 148.175, "neighbours": {"Al": {"N": {"number": 1.819, "median_distance_angstrom": 1.878}, "O": {"number": 2.67, "median_distance_angstrom": 1.821}}, "Hf": {"N": {"number": 3.061, "median_distance_angstrom": 2.152}, "O": {"number": 2.919, "median_distance_angstrom": 2.139}}, "N": {"Al": {"number": 1.069, "median_distance_angstrom": 1.878}, "Hf": {"number": 1.894, "median_distance_angstrom": 2.152}, "Si": {"number": 0.75, "median_distance_angstrom": 1.717}}, "O": {"Al": {"number": 1.287, "median_distance_angstrom": 1.821}, "Hf": {"number": 1.482, "median_distance_angstrom": 2.139}, "Si": {"number": 0.374, "median_distance_angstrom": 1.67}}, "Si": {"N": {"number": 2.5, "median_distance_angstrom": 1.717}, "O": {"number": 1.521, "median_distance_angstrom": 1.67}}}, "spectrum": {"note": "Near and below the gap it includes the defect states that so fast a quench leaves.", "photon_energy_ev": [2.9, 3.4, 3.9, 4.4, 4.9, 5.4, 5.9, 6.4, 6.9], "epsilon_2": [0.0, 0.0, 0.036, 0.331, 0.86, 1.911, 2.791, 3.326, 3.818]}, "notes_on_the_results": {"remarks": ["HSE06's highest filled and lowest empty levels at Γ, which may be a defect's, lie 4.00, 3.95, 3.76, 3.47 eV apart in the cells. It puts the six levels on each side of the gap 0.89 eV further apart, on average, than r²SCAN does.", "Tauc's line is fitted to the cells' mean r²SCAN spectrum of independent electrons, raised by that much, where α is 30,000 to 200,000 cm⁻¹. α first reaches 10,000 cm⁻¹ at 4.20 eV and 100,000 cm⁻¹ at 5.00 eV.", "The cells' own indices are 2.131, 2.136, 2.099, 2.102, and those cells' mean density is 6.378 g/cm³."]}, "run_times": ["melt and quench on the learned potential PET-MAD-S 1.6 (with VASP's single points, to correct its pressure), 6 runs (99 to 101 atoms): 6,909 to 7,823 s each on 4 vCPUs (AMD EPYC).", "r²SCAN+rVV10 relaxation in VASP, 6 runs (99 to 101 atoms): 261 to 834 s each on 16 vCPUs (AMD EPYC, Intel Xeon).", "r²SCAN response to a field in VASP, 4 runs (99 atoms): 802 to 1,262 s each on 16 vCPUs (AMD EPYC, Intel Xeon).", "r²SCAN+rVV10 force constants in VASP, 4 runs (99 atoms): 453 to 677 s each on 16 vCPUs (AMD EPYC, Intel Xeon).", "r²SCAN+rVV10 elastic constants in VASP, 6 runs (99 to 101 atoms): 781 to 1,045 s each on 16 vCPUs (AMD EPYC, Intel Xeon).", "HSE06 levels in VASP, 4 runs (99 atoms): 161 to 222 s each on 16 vCPUs (AMD EPYC, Intel Xeon).", "r²SCAN optical spectrum in VASP, 4 runs (99 atoms): 442 to 803 s each on 16 vCPUs (AMD EPYC, Intel Xeon)."]}